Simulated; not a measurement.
{"formula": "Ti6GaC", "space_group": "R-3", "property": "orbital make-up of the electronic states", "method": {"name": "r²SCAN, with Löwdin's projections of the states", "program": "our DFT code", "known_error": "In our tests on 61 crystals, our DFT code and VASP agreed within 0.05 eV on a centre and 1 point on a share nine times in ten, but another choice of orbitals often changes a share by 10 to 60% of itself, and typically moves a centre by 0.1 eV, or by 0.3 for an early metal's d and 0.7 for a metal's p."}, "notes": ["Our DFT code projects the states on free atoms' orbitals, made orthogonal by Löwdin's method, and our own script averages over energy, so counts and shares are approximate.", "A shell's centre is the mean energy of the middle 80% of its filled states, over all its element's atoms, and its marks are the means around their 10% and 90% points. Its count includes its share of the bonds, so a formally empty shell has one too.", "Energies are from the Fermi level, and states are counted down to −17 eV. A shell may have gaps between its marks, so its centre is a mean and needn't be a level. Weight in a distant band can pull a mark far out, and the centre too.", "Densities of states are of both spins, and are converged to about 5%, except beside narrow peaks and in dips. Those at the Fermi level are averaged over about 0.1 eV, so beside a steep edge they take in its tail.", "The rest of the states lies in shells that aren't named, such as most elements' outer s, or in no orbital, as between the atoms. Most metals' empty p shells aren't projected on, so their neighbours' counts and shares take in part of that weight."], "caution": "The crystal's structure or ground state is in some doubt; see the notes after the results.", "values": {"filled_shells": {"Ti 3d": {"electrons_per_atom": 2.9, "centre_eV": -1.39, "lower_mark_eV": -4.1, "upper_mark_eV": -0.3}, "Ga 4s": {"electrons_per_atom": 1.2, "centre_eV": -6.8, "lower_mark_eV": -7.3, "upper_mark_eV": -4.0}, "Ga 4p": {"electrons_per_atom": 2.9, "centre_eV": -2.32, "lower_mark_eV": -4.3, "upper_mark_eV": -0.9}, "C 2p": {"electrons_per_atom": 3.4, "centre_eV": -3.76, "lower_mark_eV": -4.5, "upper_mark_eV": -1.8}}, "states_at_the_fermi_level_per_eV_per_atom": 0.65, "mean_states_per_eV_per_atom_in_ranges_from_the_fermi_level": {"−1.5 to 0 eV": 1.16, "−0.3 to 0 eV": 0.92, "0 to 0.3 eV": 0.77, "0 to 1.5 eV": 0.94}, "shares_at_the_fermi_level_percent": {"Ti 3d": 88, "C 2p": 2, "Ga 4p": 2, "the rest": 8}, "states_at_the_fermi_level_per_eV_per_atom_of_its_element": {"Ti 3d": 0.76, "Ga 4s": 0.005, "Ga 4p": 0.11, "C 2p": 0.11}}, "structure": {"cell": {"a": 7.806, "c": 7.064}, "sites": [["Ti", "18f", 0.0755, 0.2484, 0.6644], ["Ga", "3a", 0, 0, 0], ["C", "3b", 0, 0, 0.5]], "relaxed_in": "r²SCAN", "starting_structure": "a calculated one from the Alexandria database"}, "ground_state": {"method": "r²SCAN", "program": "our DFT code", "energy_above_hull_meV_per_atom": 94, "magnetic_order": "ferromagnetic", "kind_of_order_is_decided_in_this_method": false}, "notes_on_the_results": {"notes": ["Within 1.5 eV of the Fermi level the density of states, per eV and atom and averaged over about 0.1 eV, is highest (1.49) at −1.00 eV. It stays above half of that from −1.53 to −0.08 eV, which reaches beyond those 1.5 eV. Within 1.5 eV of the Fermi level it is lowest (0.65) at the Fermi level.", "The remaining notes are on the crystal's structure and ground state.", "The magnetic order is undecided, since the lowest states are too close to rank with confidence. DFT often gives a metal weak moments that the real one lacks, so this one's may not be real."]}, "run_times": {"this_property": ["Our DFT code, r²SCAN single point with density of states (8 atoms, 7×7×7 k-mesh, 14×14×14 k-mesh for the density of states, spin-polarised): 43 s on 16 vCPUs (AMD EPYC)."]}}